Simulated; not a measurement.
{"formula": "CsNaSeF6", "space_group": "P312", "property": "orbital make-up of the electronic states", "method": {"name": "r²SCAN, with Löwdin's projections of the states", "program": "our DFT code", "known_error": "In our tests on 61 crystals, our DFT code and VASP agreed within 0.05 eV on a centre and 1 point on a share nine times in ten, but another choice of orbitals often changes a share by 10 to 60% of itself, and typically moves a centre by 0.1 eV, or by 0.3 for an early metal's d and 0.7 for a metal's p."}, "notes": ["Our DFT code projects the states on free atoms' orbitals, made orthogonal by Löwdin's method, and our own script averages over energy, so counts and shares are approximate.", "A shell's centre is the mean energy of the middle 80% of its filled states, over all its element's atoms, and its marks are the means around their 10% and 90% points. Its count includes its share of the bonds, so a formally empty shell has one too.", "What a shell has below the lowest energy that is counted, as in the 2s bands of N, O and F, is left out, so its count can be short.", "Energies are from the valence-band top, and states are counted down to −12 eV, or −17 for Cs 5p. A shell may have gaps between its marks, so its centre is a mean and needn't be a level. Weight in a distant band can pull a mark far out, and the centre too.", "The shares of the highest filled and the lowest empty state are means over any states that are degenerate with them. Those within 0.3 eV can differ, since a flatter band nearby can outweigh that state.", "The rest of the states lies in shells that aren't named, such as most elements' outer s, or in no orbital, as between the atoms. Most metals' empty p shells aren't projected on, so their neighbours' counts and shares take in part of that weight.", "The empty d shell of Cs isn't projected on, so the other atoms' shares take in part of that weight.", "These states are calculated without spin–orbit coupling, which would split Cs 5p and Se 4p.", "The remaining notes are on the crystal's structure and ground state.", "The gap of a halide in r²SCAN is typically 25 to 35% too narrow, by our tests."], "values": {"filled_shells": {"Cs 5p": {"electrons_per_atom": 6.0, "centre_eV": -5.78, "lower_mark_eV": -6.4, "upper_mark_eV": -4.8}, "Se 4p": {"electrons_per_atom": 1.6, "centre_eV": -6.2, "lower_mark_eV": -6.5, "upper_mark_eV": -5.6}, "F 2p": {"electrons_per_atom": 5.5, "centre_eV": -3.18, "lower_mark_eV": -5.5, "upper_mark_eV": -2.1}}, "shares_within_0.3_eV_of_the_valence_band_top_percent": {"F 2p": 74, "the rest": 26}, "shares_within_0.3_eV_of_the_conduction_band_bottom_percent": {"Se 4p": 57, "F 2p": 28, "the rest": 16}, "shares_of_the_highest_filled_state_percent": {"F 2p": 75, "the rest": 25}, "shares_of_the_lowest_empty_state_percent": {"Se 4p": 50, "F 2p": 25, "the rest": 25}}, "structure": {"cell": {"a": 5.761, "c": 6.33}, "sites": [["Cs", "1a", 0, 0, 0], ["Na", "1d", "1/3", "2/3", 0.5], ["Se", "1f", "2/3", "1/3", 0.5], ["F", "6l", 0.4015, 0.0449, 0.6761]], "relaxed_in": "r²SCAN", "starting_structure": "a calculated one from the Alexandria database"}, "ground_state": {"method": "r²SCAN", "program": "our DFT code", "energy_above_hull_meV_per_atom": 75, "magnetic_order": "none"}, "notes_on_the_results": {"notes": ["The highest energy at which Cs 5p holds most of the states is −5.40 eV, and the next band begins 1.45 eV above that."]}, "run_times": {"this_property": ["Our DFT code, r²SCAN single point with density of states (9 atoms, 100 k-points, 1,089-point k-mesh for the density of states): 10 s on 16 vCPUs (AMD EPYC)."]}}